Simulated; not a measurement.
{"formula": "Rb2Ag2ZrSe3S", "space_group": "P1", "property": "orbital make-up of the electronic states", "method": {"name": "r²SCAN+rVV10, with Löwdin's projections of the states", "program": "our DFT code", "known_error": "In our tests on 61 crystals, our DFT code and VASP agreed within 0.05 eV on a centre and 1 point on a share nine times in ten, but another choice of orbitals often changes a share by 10 to 60% of itself, and typically moves a centre by 0.1 eV, or by 0.3 for an early metal's d and 0.7 for a metal's p."}, "notes": ["Our DFT code projects the states on free atoms' orbitals, made orthogonal by Löwdin's method, and our own script averages over energy, so counts and shares are approximate.", "A shell's centre is the mean energy of the middle 80% of its filled states, over all its element's atoms, and its marks are the means around their 10% and 90% points. Its count includes its share of the bonds, so a formally empty shell has one too.", "Energies are from the valence-band top, and states are counted down to −12 eV, or −17 for Rb 4p, Zr 4d, Se 4p and S 3p. A shell may have gaps between its marks, so its centre is a mean and needn't be a level. Weight in a distant band can pull a mark far out, and the centre too.", "The shares of the highest filled and the lowest empty state are means over any states that are degenerate with them. Those within 0.3 eV can differ, since a flatter band nearby can outweigh that state.", "These states are calculated without spin–orbit coupling, which would split Rb 4p and Se 4p.", "The remaining notes are on the crystal's structure and ground state.", "r²SCAN+rVV10 puts Cu's and Ag's filled d levels too high, so such a compound's gap is typically 0.6 to 1.1 eV too narrow, and can close."], "caution": "Some of these results are doubtful; see the notes after them.", "structure": {"cell": {"a": 6.141, "b": 6.158, "c": 7.515, "alpha": 65.92, "beta": 90.05, "gamma": 89.41}, "sites": [["Rb", "1a", 0, 0, 0], ["Rb", "1a", 0.4675, 0.504, -0.0031], ["Ag", "1a", 0.2334, 0.5029, 0.5058], ["Ag", "1a", 0.747, 0.9927, 0.5075], ["Zr", "1a", 0.7352, 0.4965, 0.5035], ["Se", "1a", 0.4981, 0.8463, 0.2847], ["Se", "1a", 0.5024, 0.1504, 0.7249], ["Se", "1a", 0.9717, 0.3717, 0.2808], ["S", "1a", 0.9589, 0.6122, 0.7144]], "relaxed_in": "r²SCAN+rVV10", "starting_structure": "a calculated one from the Open Quantum Materials Database"}, "values": {"filled_shells": {"Rb 4p": {"electrons_per_atom": 6.0, "centre_eV": -10.89, "lower_mark_eV": -11.0, "upper_mark_eV": -10.8}, "Ag 4d": {"electrons_per_atom": 9.8, "centre_eV": -3.53, "lower_mark_eV": -4.4, "upper_mark_eV": -1.5}, "Zr 4d": {"electrons_per_atom": 2.9, "centre_eV": null, "lower_mark_eV": null, "upper_mark_eV": -1.1}, "Se 4p": {"electrons_per_atom": 4.8, "centre_eV": -2.03, "lower_mark_eV": -4.1, "upper_mark_eV": -0.5}, "S 3p": {"electrons_per_atom": 4.8, "centre_eV": -2.39, "lower_mark_eV": -4.4, "upper_mark_eV": -0.6}}, "shares_within_0.3_eV_of_the_valence_band_top_percent": {"Se 4p": 63, "Ag 4d": 18, "S 3p": 14, "Zr 4d": 2, "the rest": 3}, "shares_within_0.3_eV_of_the_conduction_band_bottom_percent": {"Zr 4d": 27, "Se 4p": 9, "S 3p": 3, "Ag 4d": 1, "the rest": 60}, "shares_of_the_highest_filled_state_percent": {"Se 4p": 70, "S 3p": 16, "Ag 4d": 12, "the rest": 2}, "shares_of_the_lowest_empty_state_percent": {"Se 4p": 6, "S 3p": 2, "Zr 4d": 2, "the rest": 90}}, "ground_state": {"method": "r²SCAN+rVV10", "program": "our DFT code", "energy_above_hull_meV_per_atom": 24, "magnetic_order": "none"}, "notes_on_the_results": {"notes": ["Part of Zr 4d lies far down, among the s bands, which pull its lower mark down to −8.1 eV, and can pull its centre too, which comes out at −2.43 eV, so neither is given as a value.", "The highest energy at which Rb 4p holds most of the states is −10.80 eV, and the next band begins 6.05 eV above that.", "The rest of the states lies in shells that aren't named, such as most elements' outer s, or in no orbital, as between the atoms. At the conduction-band bottom it is so large that the named shells are a poor description. Most metals' empty p shells aren't projected on, so their neighbours' counts and shares take in part of that weight."]}, "run_times": {"this_property": ["Our DFT code, r²SCAN+rVV10 single point with density of states (9 atoms, 80 k-points, 720-point k-mesh for the density of states): 54 s on 16 vCPUs (AMD EPYC)."]}}